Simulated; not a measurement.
{"formula": "Y3Cu2Zn9", "space_group": "Immm", "property": "relaxed structure and formation energy", "method": {"name": "r²SCAN", "program": "dft", "known_error": "On alloys and other crystals with few anions or none in our tests, it missed measured formation enthalpies by 0.05 eV per atom and volumes by 1.5% on average. Its competing phases and elements may have used any of our builds. Put on one zero, their energies agreed within 0.13 meV per atom in nine of ten, but about one magnetic run in fifty ended in another state."}, "notes": ["A learned potential took the relaxation's first steps, and DFT finished it. No distortion of lower symmetry was looked for, except any that an order of spins or orbitals brings, so the crystal may be unstable against one.", "The hull is built from a list of measured and predicted phases of these elements, in the same method. Most of those were relaxed by a learned potential and then loosely by DFT, which in a few left the potential's cell as it was.", "In our tests the cohesive energies of 22 transition metals missed by 0.4 eV per atom on average, and a compound carries its elements' errors in proportion.", "The states at the Fermi level are averaged over about 0.1 eV.", "A label such as Y1 counts that element's sites, in the structure's order.", "The formation energy is relative to hcp Y (ferromagnetic in r²SCAN, unlike the real metal; the moments lower that metal by about 40 meV per Y atom), fcc Cu and hcp Zn.", "Our list of phases has no other structure of this formula, so none was compared."], "structure": {"cell": {"a": 4.294, "b": 8.731, "c": 12.713}, "sites": [["Y", "2a", 0, 0, 0], ["Y", "4i", 0, 0, 0.2984], ["Cu", "4h", 0, 0.1832, 0.5], ["Zn", "2d", 0.5, 0, 0.5], ["Zn", "8l", 0, 0.2827, 0.1314], ["Zn", "8l", 0, 0.3574, 0.341]], "relaxed_in": "r²SCAN", "before_relaxation": {"source": "a calculated one from the Alexandria database", "space_group": "Immm", "cell": {"a": 4.34, "b": 8.871, "c": 12.801}, "sites": [["Y", "2a", 0, 0, 0], ["Y", "4i", 0, 0, 0.2979], ["Cu", "4h", 0, 0.1825, 0.5], ["Zn", "2d", 0.5, 0, 0.5], ["Zn", "8l", 0, 0.2831, 0.1323], ["Zn", "8l", 0, 0.3585, 0.3417]]}}, "values": {"formation_energy_eV_per_atom": -0.35, "energy_above_hull_meV_per_atom": 29, "cohesive_energy_eV_per_atom": 2.74, "band_gap_eV": 0.0, "states_at_fermi_level_per_eV_per_atom": 0.49, "unenhanced_sommerfeld_coefficient_mJ_per_K2_per_mol_of_atoms": 1.14, "density_g_per_cm3": 6.84, "volume_Å3_per_atom": 17.02, "magnetic_order": "none", "dimensions_of_bonding": 3, "is_polar": false, "nearest_neighbours_Å": {"Zn–Zn": 2.49, "Cu–Zn": 2.53, "Y–Zn": 2.98}, "neighbours": {"Y1": "12 Zn (4 at 2.98 and 8 at 3.20 Å)", "Y2": "14 Zn at 3.00 to 3.34 Å and 2 Cu at 3.02 Å", "Cu": "8 Zn (2 at 2.53, 2 at 2.68 and 4 at 2.74 Å), 2 Y at 3.02 Å and 1 Cu at 3.20 Å", "Zn1": "4 Zn at 2.53 Å, 4 Cu at 2.68 Å and 4 Y at 3.34 Å", "Zn2": "4 Zn (2 at 2.50, 1 at 2.53 and 1 at 2.74 Å), 2 Cu at 2.74 Å and 4 Y (1 at 2.98, 2 at 3.00 and 1 at 3.26 Å)", "Zn3": "4 Zn (1 at 2.49, 2 at 2.50 and 1 at 2.74 Å), 1 Cu at 2.53 Å and 5 Y (2 at 3.05, 1 at 3.17 and 2 at 3.20 Å)"}, "shortest_distances_of_other_pairs_Å": {"Y–Y": 3.79}, "lowest_mixture_of_other_formulas": [{"formula": "YZn3", "space_group": "Pnma", "share_of_atoms": 0.571, "formation_energy_eV_per_atom": -0.407, "structure_is_from": "the Materials Project"}, {"formula": "YCu2Zn3", "space_group": "P6/mmm", "share_of_atoms": 0.429, "formation_energy_eV_per_atom": -0.342, "structure_is_by_analogy": true}], "energy_above_that_mixture_meV_per_atom": 29}, "notes_on_the_results": {"notes": ["No lower state came from starting with parallel spins."]}, "run_times": {"relaxation_and_ground_state": ["The learned potential PET-MAD, first guess at the structure, which DFT may not use (14 atoms): 15 s on 4 vCPUs (AMD EPYC).", "r²SCAN single point, 4 runs (14 atoms): from 11 s (135 k-points, light settings) to 24 s (135 k-points, spin-polarised, light settings) on 4 vCPUs (AMD EPYC), summing to 76 s.", "r²SCAN single point (14 atoms, 400 k-points): 12 s on 16 vCPUs (AMD EPYC).", "r²SCAN relaxation, 2 runs (14 atoms): 14 s (400 k-points, 4 steps) and 17 s (189 k-points, 7 steps) on 16 vCPUs (AMD EPYC).", "r²SCAN single point with band energies (14 atoms, 189 k-points, bands at 166 k-points): 19 s on 16 vCPUs (AMD EPYC).", "Together these used 23 vCPU-minutes."]}}